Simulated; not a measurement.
{"formula": "Ba(SCN)Cl·H2O", "space_group": "Pnma", "property": "orbital make-up of the electronic states", "method": {"name": "r²SCAN+rVV10, with Löwdin's projections of the states", "program": "our DFT code", "known_error": "In our tests on 61 crystals, our DFT code and VASP agreed within 0.05 eV on a centre and 1 point on a share nine times in ten, but another choice of orbitals often changes a share by 10 to 60% of itself, and typically moves a centre by 0.1 eV, or by 0.3 for an early metal's d and 0.7 for a metal's p."}, "notes": ["Our DFT code projects the states on free atoms' orbitals, made orthogonal by Löwdin's method, and our own script averages over energy, so counts and shares are approximate.", "A shell's centre is the mean energy of the middle 80% of its filled states, over all its element's atoms, and its marks are the means around their 10% and 90% points. Its count includes its share of the bonds, so a formally empty shell has one too.", "What a shell has below the lowest energy that is counted, as in the 2s bands of N, O and F, is left out, so its count can be short.", "Energies are from the valence-band top, and states are counted down to −12 eV, or −17 for Ba 5p. A shell may have gaps between its marks, so its centre is a mean and needn't be a level. Weight in a distant band can pull a mark far out, and the centre too.", "The shares of the highest filled and the lowest empty state are means over any states that are degenerate with them. Those within 0.3 eV can differ, since a flatter band nearby can outweigh that state.", "The rest of the states lies in shells that aren't named, such as most elements' outer s, or in no orbital, as between the atoms. Most metals' empty p shells aren't projected on, so their neighbours' counts and shares take in part of that weight.", "The empty d shell of Ba is projected on for the shares, and not for the counts.", "The d shell of Ba is wide enough to take in part of the neighbours' states, so its weight in the filled states can be too high.", "These states are calculated without spin–orbit coupling, which would split Ba 5p.", "The remaining notes are on the crystal's structure and ground state.", "The gap in r²SCAN+rVV10 is typically 20 to 30% too narrow, by our tests."], "values": {"filled_shells": {"Ba 5p": {"electrons_per_atom": 6.0, "centre_eV": -10.59, "lower_mark_eV": -10.7, "upper_mark_eV": -9.9}, "C 2p": {"electrons_per_atom": 2.1, "centre_eV": -3.44, "lower_mark_eV": -4.3, "upper_mark_eV": -3.0}, "O 2p": {"electrons_per_atom": 5.1, "centre_eV": -3.84, "lower_mark_eV": -7.4, "upper_mark_eV": -1.3}, "N 2p": {"electrons_per_atom": 3.8, "centre_eV": -2.63, "lower_mark_eV": -4.3, "upper_mark_eV": -0.1}, "H 1s": {"electrons_per_atom": 0.4, "centre_eV": -6.81, "lower_mark_eV": -7.5, "upper_mark_eV": -3.6}, "S 3p": {"electrons_per_atom": 4.4, "centre_eV": -1.54, "lower_mark_eV": -5.6, "upper_mark_eV": -0.1}, "Cl 3p": {"electrons_per_atom": 5.8, "centre_eV": -1.29, "lower_mark_eV": -2.0, "upper_mark_eV": -0.9}}, "shares_within_0.3_eV_of_the_valence_band_top_percent": {"S 3p": 63, "N 2p": 25, "O 2p": 4, "Cl 3p": 3, "Ba 5d": 3, "H 1s": 1, "the rest": 2}, "shares_within_0.3_eV_of_the_conduction_band_bottom_percent": {"C 2p": 35, "Ba 5d": 21, "N 2p": 20, "S 3p": 6, "H 1s": 2, "Cl 3p": 1, "the rest": 15}, "shares_of_the_highest_filled_state_percent": {"S 3p": 65, "N 2p": 27, "Cl 3p": 2, "O 2p": 2, "Ba 5d": 1, "C 2p": 1, "H 1s": 1, "the rest": 1}, "shares_of_the_lowest_empty_state_percent": {"C 2p": 34, "Ba 5d": 24, "N 2p": 20, "S 3p": 7, "Cl 3p": 1, "H 1s": 1, "the rest": 13}}, "structure": {"cell": {"a": 5.849, "b": 4.732, "c": 19.899}, "sites": [["Ba", "4c", 0.2392, 0.25, 0.0834], ["C", "4c", 0.1847, 0.25, 0.8528], ["O", "4c", 0.1654, 0.25, 0.2174], ["N", "4c", -0.0083, 0.25, 0.869], ["H", "8d", 0.1122, 0.0882, 0.2431], ["S", "4c", 0.4529, 0.25, 0.8298], ["Cl", "4c", 0.2389, 0.25, 0.4774]], "relaxed_in": "r²SCAN+rVV10", "starting_structure": "a calculated one from the Materials Project"}, "ground_state": {"method": "r²SCAN+rVV10", "program": "our DFT code", "energy_above_hull_meV_per_atom": 105, "magnetic_order": "none"}, "notes_on_the_results": {"notes": ["The highest energy at which Ba 5p holds most of the states is −10.32 eV, and the next band begins 2.75 eV above that."]}, "run_times": {"this_property": ["Our DFT code, r²SCAN+rVV10 single point with density of states, 2 runs (32 atoms, 90 k-points, 360-point k-mesh for the density of states): 54 to 58 s each on 16 vCPUs (AMD EPYC).", "Of these, the runs added for the analysis of the shells (methods run: r²SCAN+rVV10) used 15 vCPU-minutes.", "Of these, the runs added for the analysis of the band edges (methods run: r²SCAN+rVV10) used 14 vCPU-minutes.", "A calculation may also rest on runs that weren't added for it."]}}